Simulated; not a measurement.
{"formula": "CaGa4O7", "space_group": "C2/c", "property": "Raman spectrum", "method": {"name": "harmonic modes at Γ, from force constants, Born charges and Raman tensors by perturbation theory in r²SCAN, with Placzek's formula for a powder's areas at 532 nm and 300 K, off resonance", "program": "The DFT code, with our own scripts for the modes, their symmetries and their areas", "known_error": "In our tests on 40 insulators, half of 110 measured Raman lines were met within 1.4%, and nine in ten within 7%; the line of largest area was the one that is measured strongest in 8 of 10 crystals (whose spectra we took from memory), and no efficiency was set against a measured one."}, "notes": ["Strongest means of largest area. Widths aren't calculated, and a narrow line may stand taller.", "Only a few kinds of bond are examined in naming a mode's motion, so it may also stretch others.", "The remaining notes are on the crystal's structure and ground state.", "The gap in r²SCAN is typically 20 to 30% too narrow, by our tests."], "structure": {"cell": {"a": 13.113, "b": 9.119, "c": 5.617, "beta": 104.78}, "sites": [["Ca", "4e", 0, 0.2066, 0.25], ["Ga", "8f", 0.121, 0.4365, 0.7447], ["Ga", "8f", 0.16, 0.0852, 0.8134], ["O", "4e", 0, 0.464, 0.25], ["O", "8f", 0.1136, 0.25, 0.6355], ["O", "8f", 0.1141, 0.0659, 0.0935], ["O", "8f", 0.1929, 0.4384, 0.0801]], "relaxed_in": "r²SCAN", "starting_structure": "a measured one from the Crystallography Open Database"}, "values": {"lines_allowed_by_symmetry": 36, "strongest_line_cm-1": 539, "strongest_line_percent_of_area": 37, "strongest_line_efficiency_1e-9_per_cm_per_sr": 62, "total_efficiency_1e-9_per_cm_per_sr": 170, "lines": [{"frequency_cm-1": 84, "symmetry": "Ag", "area_percent_of_strongest": 1, "kinetic_energy_and_motion": "Ga 80%, O 20%"}, {"frequency_cm-1": 86, "symmetry": "Bg", "area_percent_of_strongest": 3, "kinetic_energy_and_motion": "O 45%, Ga 44%"}, {"frequency_cm-1": 94, "symmetry": "Ag", "area_percent_of_strongest": 13, "kinetic_energy_and_motion": "Ga 58%, Ca 21%, O 21%"}, {"frequency_cm-1": 107, "symmetry": "Bg", "area_percent_of_strongest": 8, "kinetic_energy_and_motion": "Ga 75%, O 17%"}, {"frequency_cm-1": 124, "symmetry": "Ag", "area_percent_of_strongest": 4, "kinetic_energy_and_motion": "Ga 64%, O 29%"}, {"frequency_cm-1": 135, "symmetry": "Ag", "area_percent_of_strongest": 4, "kinetic_energy_and_motion": "Ga 79%, O 20%"}, {"frequency_cm-1": 135, "symmetry": "Bg", "area_percent_of_strongest": 2, "kinetic_energy_and_motion": "Ga 58%, O 33%"}, {"frequency_cm-1": 139, "symmetry": "Bg", "area_percent_of_strongest": 1, "kinetic_energy_and_motion": "Ga 57%, O 23%, Ca 20%"}, {"frequency_cm-1": 178, "symmetry": "Bg", "area_percent_of_strongest": 3, "kinetic_energy_and_motion": "Ca 55%, Ga 34%"}, {"frequency_cm-1": 183, "symmetry": "Ag", "area_percent_of_strongest": 20, "kinetic_energy_and_motion": "O 58%, Ga 28%"}, {"frequency_cm-1": 188, "symmetry": "Bg", "area_percent_of_strongest": "<1", "kinetic_energy_and_motion": "O 62%, Ga 36%"}, {"frequency_cm-1": 215, "symmetry": "Bg", "area_percent_of_strongest": 3, "kinetic_energy_and_motion": "Ca 35%, O 34%, Ga 31%"}, {"frequency_cm-1": 222, "symmetry": "Ag", "area_percent_of_strongest": 3, "kinetic_energy_and_motion": "O 69%, Ga 21%"}, {"frequency_cm-1": 253, "symmetry": "Bg", "area_percent_of_strongest": "<1", "kinetic_energy_and_motion": "O 76%, Ga 24%"}, {"frequency_cm-1": 270, "symmetry": "Ag", "area_percent_of_strongest": 13, "kinetic_energy_and_motion": "Ga 61%, O 33%"}, {"frequency_cm-1": 283, "symmetry": "Ag", "area_percent_of_strongest": 9, "kinetic_energy_and_motion": "O 79%, Ga 18%"}, {"frequency_cm-1": 294, "symmetry": "Bg", "area_percent_of_strongest": "<1", "kinetic_energy_and_motion": "Ga 64%, O 19%, Ca 18%"}, {"frequency_cm-1": 306, "symmetry": "Ag", "area_percent_of_strongest": "<1", "kinetic_energy_and_motion": "Ga 51%, Ca 31%, O 18%"}, {"frequency_cm-1": 317, "symmetry": "Bg", "area_percent_of_strongest": "<1", "kinetic_energy_and_motion": "Ga 46%, O 34%, Ca 21%"}, {"frequency_cm-1": 326, "symmetry": "Ag", "area_percent_of_strongest": 40, "kinetic_energy_and_motion": "O 49%, Ga 45%"}, {"frequency_cm-1": 356, "symmetry": "Bg", "area_percent_of_strongest": "<1", "kinetic_energy_and_motion": "O 68%, Ga 17%, Ca 15%"}, {"frequency_cm-1": 387, "symmetry": "Bg", "area_percent_of_strongest": "<1", "kinetic_energy_and_motion": "O 59%, Ga 39%"}, {"frequency_cm-1": 505, "symmetry": "Ag", "area_percent_of_strongest": 6, "kinetic_energy_and_motion": "O 83%, Ga 15%"}, {"frequency_cm-1": 512, "symmetry": "Bg", "area_percent_of_strongest": 1, "kinetic_energy_and_motion": "O 78%, Ga 22%"}, {"frequency_cm-1": 514, "symmetry": "Ag", "area_percent_of_strongest": 8, "kinetic_energy_and_motion": "O 76%, Ga 24%; stretches Ga–O"}, {"frequency_cm-1": 535, "symmetry": "Bg", "area_percent_of_strongest": 4, "kinetic_energy_and_motion": "O 79%, Ga 21%; stretches Ga–O"}, {"frequency_cm-1": 539, "symmetry": "Ag", "area_percent_of_strongest": 100, "kinetic_energy_and_motion": "O 86%"}, {"frequency_cm-1": 587, "symmetry": "Ag", "area_percent_of_strongest": 5, "kinetic_energy_and_motion": "O 88%; stretches Ga–O"}, {"frequency_cm-1": 637, "symmetry": "Bg", "area_percent_of_strongest": 4, "kinetic_energy_and_motion": "O 93%; stretches Ga–O"}, {"frequency_cm-1": 648, "symmetry": "Bg", "area_percent_of_strongest": 1, "kinetic_energy_and_motion": "O 93%; stretches Ga–O"}, {"frequency_cm-1": 668, "symmetry": "Ag", "area_percent_of_strongest": 2, "kinetic_energy_and_motion": "O 89%; stretches Ga–O"}, {"frequency_cm-1": 682, "symmetry": "Ag", "area_percent_of_strongest": 1, "kinetic_energy_and_motion": "O 90%; stretches Ga–O"}, {"frequency_cm-1": 714, "symmetry": "Bg", "area_percent_of_strongest": 1, "kinetic_energy_and_motion": "O 92%; stretches Ga–O"}, {"frequency_cm-1": 735, "symmetry": "Bg", "area_percent_of_strongest": "<1", "kinetic_energy_and_motion": "O 94%; stretches Ga–O"}, {"frequency_cm-1": 780, "symmetry": "Bg", "area_percent_of_strongest": 2, "kinetic_energy_and_motion": "O 95%; stretches Ga–O"}, {"frequency_cm-1": 804, "symmetry": "Ag", "area_percent_of_strongest": 3, "kinetic_energy_and_motion": "O 92%; stretches Ga–O"}], "optical_modes_by_where_symmetry_allows_them": {"Raman": "17Ag + 19Bg", "infrared": "16Au + 17Bu"}, "mean_electronic_permittivity": 3.15}, "ground_state": {"method": "r²SCAN", "program": "dft", "energy_above_hull_meV_per_atom": 0, "magnetic_order": "none"}, "notes_on_the_results": {"notes": ["In the vibration at 539 cm⁻¹, with the largest move of an atom taken as 0.1 Å, the first-order changes of length include −0.04 to +0.06 Å for Ga–O (1.80 to 1.88 Å long, and changing most at 1.85) and −0.09 to −0.06 Å for Ca–O (2.31 to 2.35 Å long, and changing most at 2.31).", "A separate calculation of its harmonic spectrum, by frozen waves, found no imaginary mode at its own wavevectors."]}, "run_times": {"this_property": ["r²SCAN DFPT Γ-point phonons, permittivity and Born charges with their ground state (24 atoms, 32 k-points, further k-points of its own for the field's response): 77 s on 16 vCPUs (AMD EPYC).", "r²SCAN DFPT Raman tensors and χ⁽²⁾ with their ground state (24 atoms, 12 k-points, 80-point k-mesh for the density and further k-points of its own for the field's response): 3.5 min on 16 vCPUs (AMD EPYC).", "Together these used 77 vCPU-minutes."]}}